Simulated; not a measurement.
{"series": "Loss of Cl from GaClZ2 as a radical, in the gas", "what_changes": "the ligand Z, which stays", "about": "These values are gathered from the members' own records, and the series may have further members that aren't given here. A pair of members is compared in the methods that have both. The methods disagree on it if two put it in opposite orders, each by more than any stated margin, and it's otherwise too close to tell if one is within that margin. Signs are counted likewise. A percentage is null where the mean size is within the margin. Agreement between methods doesn't show that they're right.", "quantities": [{"quantity": "the reaction's enthalpy at 298 K, in kJ/mol", "methods_and_checks": ["Single points, in Gaussian bases, on PBE0-D3(BJ) structures, with shared vibrational and spin–orbit terms. CCSD(T) is in a triple-zeta basis, with MP2's correction to quadruple zeta. A member may never have been made. The check that follows covers only the members that are marked as within it. On 36 measured main-group bond enthalpies (nearly all to H, halogens or alkyls, and none of them to Ga or In), ωB97M-V is off by a mean of 10 kJ/mol (3.1%), and passes the marks that were set beforehand."], "members": [{"member": "GaH2Cl (Z = H)", "ωB97M-V": 444.9, "PBE0-D3(BJ)": 440.7, "r²SCAN-D4": 443.1, "ωB97M(2)": 446.4, "CCSD(T)": 443.7}, {"member": "GaMe2Cl (Z = Me)", "ωB97M-V": 458.7, "PBE0-D3(BJ)": 453.8, "r²SCAN-D4": 455.8, "ωB97M(2)": 459.7, "CCSD(T)": 456.9}, {"member": "GaF2Cl (Z = F)", "ωB97M-V": 399.3, "PBE0-D3(BJ)": 395.3, "r²SCAN-D4": 396.2, "ωB97M(2)": 399.8, "CCSD(T)": 403.7}, {"member": "GaCl(NH2)2 (Z = NH2, amido)", "ωB97M-V": 444.4, "PBE0-D3(BJ)": 438.3, "r²SCAN-D4": 436.8, "ωB97M(2)": 444.3, "CCSD(T)": 442.9}, {"member": "GaCl(NMe2)2 (Z = NMe2, dimethylamido)", "ωB97M-V": 443.8, "PBE0-D3(BJ)": 436.2, "r²SCAN-D4": 430.6, "ωB97M(2)": 444.1, "CCSD(T)": 442.1}, {"member": "GaCl(OH)2 (Z = OH, hydroxo)", "ωB97M-V": 414.9, "PBE0-D3(BJ)": 410.8, "r²SCAN-D4": 409.5, "ωB97M(2)": 416.3, "CCSD(T)": 417.6}, {"member": "GaCl(OiPr)2 (Z = OiPr, isopropoxo)", "ωB97M-V": 423.4, "PBE0-D3(BJ)": 414.7, "r²SCAN-D4": 412.8, "ωB97M(2)": 426.2, "CCSD(T)": 426.3}], "agreement": {"margin": 4.0, "all methods": {"on_each_member's_sign": {"agree": 7, "disagree": 0}, "on_each_pair's_order": {"agree": 17, "disagree": 0, "too_close_to_tell": 4}}, "PBE0-D3(BJ) against ωB97M-V": {"on_each_member's_sign": {"agree": 7, "disagree": 0}, "on_each_pair's_order": {"agree": 17, "disagree": 0, "too_close_to_tell": 4}, "mean_difference": -5.66, "mean_absolute_difference_as_percent_of_the_mean_size": 1.3, "mean_absolute_difference_in_changes_between_members_as_percent_of_their_mean_size": 8.9}, "r²SCAN-D4 against ωB97M-V": {"on_each_member's_sign": {"agree": 7, "disagree": 0}, "on_each_pair's_order": {"agree": 17, "disagree": 0, "too_close_to_tell": 4}, "mean_difference": -6.37, "mean_absolute_difference_as_percent_of_the_mean_size": 1.5, "mean_absolute_difference_in_changes_between_members_as_percent_of_their_mean_size": 20.9}, "ωB97M(2) against ωB97M-V": {"on_each_member's_sign": {"agree": 7, "disagree": 0}, "on_each_pair's_order": {"agree": 18, "disagree": 0, "too_close_to_tell": 3}, "mean_difference": 1.06, "mean_absolute_difference_as_percent_of_the_mean_size": 0.3, "mean_absolute_difference_in_changes_between_members_as_percent_of_their_mean_size": 4.6}, "CCSD(T) against ωB97M-V": {"on_each_member's_sign": {"agree": 7, "disagree": 0}, "on_each_pair's_order": {"agree": 18, "disagree": 0, "too_close_to_tell": 3}, "mean_difference": 0.543, "mean_absolute_difference_as_percent_of_the_mean_size": 0.5, "mean_absolute_difference_in_changes_between_members_as_percent_of_their_mean_size": 12.3}}}, {"quantity": "the length of the bond that breaks, in Å", "methods_and_checks": ["Relaxed in PBE0-D3(BJ), in the DFT code. On 33 measured gas-phase bond lengths, PBE0-D3(BJ) is off by a mean of 0.009 Å (0.5%), and passes the marks that were set beforehand."], "members": [{"member": "GaH2Cl (Z = H)", "PBE0-D3(BJ)": 2.142}, {"member": "GaMe2Cl (Z = Me)", "PBE0-D3(BJ)": 2.169}, {"member": "GaF2Cl (Z = F)", "PBE0-D3(BJ)": 2.085}, {"member": "GaCl(NH2)2 (Z = NH2, amido)", "PBE0-D3(BJ)": 2.136}, {"member": "GaCl(NMe2)2 (Z = NMe2, dimethylamido)", "PBE0-D3(BJ)": 2.145}, {"member": "GaCl(OH)2 (Z = OH, hydroxo)", "PBE0-D3(BJ)": 2.128}, {"member": "GaCl(OiPr)2 (Z = OiPr, isopropoxo)", "PBE0-D3(BJ)": 2.12}]}]}